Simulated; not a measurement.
{"formula": "Pd8AuGa2", "space_group": "C2/m", "property": "relaxed structure and formation energy", "method": {"name": "r²SCAN", "program": "dft", "known_error": "On alloys and other crystals with few anions or none in our tests, it missed measured formation enthalpies by 0.05 eV per atom and volumes by 1.5% on average. Its competing phases and elements may have used any of our builds. Put on one zero, their energies agreed within 0.13 meV per atom in nine of ten, but about one magnetic run in fifty ended in another state."}, "notes": ["A learned potential took the relaxation's first steps, and DFT finished it. No distortion of lower symmetry was looked for, except any that an order of spins or orbitals brings, so the crystal may be unstable against one.", "The values with spin–orbit coupling rest on a further run, with no atom moved. All the others leave it out.", "The hull is built from a list of measured and predicted phases of these elements, in the same method. Most of those were relaxed by a learned potential and then loosely by DFT, which in a few left the potential's cell as it was.", "In our tests the cohesive energies of 22 transition metals missed by 0.4 eV per atom on average, and a compound carries its elements' errors in proportion.", "The states at the Fermi level are averaged over about 0.1 eV.", "A label such as Pd1 counts that element's sites, in the structure's order.", "The formation energy is relative to fcc Pd (ferromagnetic in r²SCAN, unlike the real metal; the moments lower that metal by about 10 meV per Pd atom), fcc Au and α-Ga.", "Our list of phases has no other structure of this formula, so none was compared."], "values": {"formation_energy_eV_per_atom": -0.384, "energy_above_hull_meV_per_atom": 8, "cohesive_energy_eV_per_atom": 4.19, "band_gap_eV": 0.0, "states_at_fermi_level_per_eV_per_atom": 0.46, "unenhanced_sommerfeld_coefficient_mJ_per_K2_per_mol_of_atoms": 1.07, "density_g_per_cm3": 11.95, "volume_Å3_per_atom": 15.01, "magnetic_order": "none", "formation_energy_with_spin_orbit_eV_per_atom": -0.384, "band_gap_with_spin_orbit_eV": 0.0, "states_at_fermi_level_with_spin_orbit_per_eV_per_atom": 0.46, "dimensions_of_bonding": 3, "is_polar": false, "nearest_neighbours_Å": {"Pd–Ga": 2.51, "Pd–Au": 2.67}, "neighbours": {"Pd1": "3 Ga (2 at 2.57 and 1 at 2.86 Å), 8 Pd at 2.71 to 3.03 Å and 1 Au at 2.83 Å", "Pd2": "3 Ga (1 at 2.51 and 2 at 2.78 Å), 1 Au at 2.67 Å and 8 Pd at 2.71 to 2.85 Å [cuboctahedron]", "Pd3": "3 Ga at 2.61 Å, 7 Pd at 2.75 to 2.99 Å and 2 Au at 2.92 Å", "Pd4": "1 Ga at 2.58 Å, 9 Pd at 2.72 to 2.99 Å and 2 Au at 2.84 Å [cuboctahedron]", "Au": "12 Pd at 2.67 to 2.92 Å [cuboctahedron]", "Ga": "10 Pd at 2.51 to 2.86 Å"}, "shortest_distances_of_other_pairs_Å": {"Ga–Ga": 3.22, "Au–Ga": 3.75}, "lowest_mixture_of_other_formulas": [{"formula": "Pd13Ga5", "space_group": "C2/m", "share_of_atoms": 0.409, "formation_energy_eV_per_atom": -0.558, "structure_is_from": "the Materials Project"}, {"formula": "Pd5Ga", "space_group": "Pnma", "share_of_atoms": 0.409, "formation_energy_eV_per_atom": -0.351, "structure_is_by_analogy": true}, {"formula": "PdAu", "space_group": "I4_1/amd", "share_of_atoms": 0.182, "formation_energy_eV_per_atom": -0.111, "structure_is_from": "our own calculations"}], "energy_above_that_mixture_meV_per_atom": 8}, "structure": {"cell": {"a": 13.778, "b": 4.024, "c": 6.343, "beta": 110.12}, "sites": [["Pd", "4i", 0.1044, 0, 0.4706], ["Pd", "4i", 0.1794, 0, 0.9261], ["Pd", "4i", 0.3449, 0, 0.7769], ["Pd", "4i", 0.4576, 0, 0.2721], ["Au", "2a", 0, 0, 0], ["Ga", "4i", 0.2832, 0, 0.3388]], "relaxed_in": "r²SCAN", "before_relaxation": {"source": "a calculated one from the Alexandria database", "space_group": "C2/m", "cell": {"a": 13.885, "b": 4.062, "c": 6.421, "beta": 110.21}, "sites": [["Pd", "4i", 0.1042, 0, 0.4699], ["Pd", "4i", 0.1797, 0, 0.9249], ["Pd", "4i", 0.3459, 0, 0.7794], ["Pd", "4i", 0.4575, 0, 0.2724], ["Au", "2a", 0, 0, 0], ["Ga", "4i", 0.2825, 0, 0.3392]]}}, "notes_on_the_results": {"notes": ["The relaxed crystal is itself among the listed phases, one from Alexandria.", "No lower state came from starting with parallel spins."]}, "run_times": {"relaxation_and_ground_state": ["The learned potential PET-MAD, first guess at the structure, which DFT may not use (11 atoms): 9 s on 4 vCPUs (AMD EPYC).", "r²SCAN single point, 2 runs (11 atoms): 17 s (200 k-points, light settings) and 19 s (72 k-points, spin-polarised) on 4 vCPUs (AMD EPYC).", "r²SCAN single point, 3 runs (11 atoms): from 9 s (200 k-points, spin-polarised, light settings) to 13 s (576 k-points) on 16 vCPUs (AMD EPYC), summing to 34 s.", "r²SCAN relaxation, 2 runs (11 atoms, 5 steps): 12 s (243 k-points) and 23 s (576 k-points) on 16 vCPUs (AMD EPYC).", "r²SCAN single point with band energies (11 atoms, 288 k-points, bands at 348 k-points): 18 s on 16 vCPUs (AMD EPYC).", "r²SCAN single point with density of states (11 atoms, 135 k-points, 1,080-point k-mesh for the density of states): 8 s on 16 vCPUs (AMD EPYC).", "r²SCAN+SOC single point with density of states (11 atoms, 135 k-points, 1,080-point k-mesh for the density of states): 50 s on 16 vCPUs (AMD EPYC).", "Together these used 42 vCPU-minutes."]}}